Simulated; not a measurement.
{"series": "A molecule breaks one of a surface atom's bonds (the etchant: HF; the proton's relay: NH₃; the surface: β-Si₃N₄(0001) with 6.0 F and 6.0 NH per nm²; the site: 1; the atom's end groups: F; the atom's bonds to the solid: 3; the kind of bond: one to the solid)", "what_changes": "the bond", "about": "These values are gathered from the members' own records, and the series may have further members that aren't given here. A pair of members is compared in the methods that have both. The methods disagree on it if two put it in opposite orders, each by more than any stated margin, and it's otherwise too close to tell if one is within that margin. Signs are counted likewise. A percentage is null where the mean size is within the margin. Agreement between methods doesn't show that they're right.", "quantities": [{"quantity": "the barrier from the lowest earlier minimum on the surface to the saddle, in eV", "methods_and_checks": ["Plane-wave PAW DFT on slabs in VASP 6.6.1, with no zero-point terms. A learned potential proposed the structures, r²SCAN+rVV10 converged them, and any other method is a single point on those. Where 17 saddles from the same search were set against experiments, mostly for small molecules on silicon and metals, r²SCAN+rVV10's energy from the gas was off by 0.38 eV on average (70% of their mean size), and too low in 16. Against seven measured activation energies of eliminations from silanes, halodisilanes and germanes in the gas, r²SCAN+rVV10 with zero-point terms was off by 0.18 eV on average (8%), and missed our mark on the changes between like reactions (0.28 eV off, or about 100% of their mean size). On those molecules ωB97M-V (7%) and CCSD(T) (5%) met our marks. The highest step of one atom's removal didn't predict the measured activation energies of eight whole etches of Si and SiO₂, and missed our mark. Three of those, all by halogens or their atoms, had a stage for which no path to a stable product was found, and the other five were off by 0.8 eV on average (about 80%). These checks, and any counts of repeated searches, are from calculations in our DFT code, another code. The quickest 26 of 28 steps that were searched afresh in both codes had the same sort of outcome, though in one a search found only a part of the path. Their r²SCAN+rVV10 barriers and other energies differed by a mean 0.018 eV (under 2%), and by at most 0.05 eV but for two reaction energies (0.13 and 0.28 eV), whose searches probably found different products. The other 2 weren't compared. RPBE has no dispersion term, so can put a state that dispersion binds, as it does a large adsorbed molecule, far too high. The methods' agreement is therefore also counted without it. A value “on a cluster” is a hybrid's on the slab, corrected to the named method on a cluster that is cut from it, and so isn't independent of that hybrid's."], "members": [{"member": "to *N (a back bond)", "note": "Its own record lists a doubt.", "r²SCAN+rVV10": 1.22, "CCSD(T) on a cluster": 1.28, "HSE06-D3(BJ)": 1.31, "rev-vdW-DF2": 1.18, "RPBE": 1.39, "ωB97M-V on a cluster": 1.22}, {"member": "to *NH (a back bond)", "note": "Its own record lists a doubt. The bond may stay as a dative one, so this is an addition across it.", "r²SCAN+rVV10": 1.16, "CCSD(T) on a cluster": 1.3, "HSE06-D3(BJ)": 1.25, "rev-vdW-DF2": 1.19, "RPBE": 1.63, "ωB97M-V on a cluster": 1.26}], "agreement": {"margin": 0.03, "all methods but CCSD(T) on a cluster and RPBE and ωB97M-V on a cluster": {"on_each_member's_sign": {"agree": 2, "disagree": 0}, "on_each_pair's_order": {"agree": 0, "disagree": 0, "too_close_to_tell": 1}}, "all methods": {"on_each_member's_sign": {"agree": 2, "disagree": 0}, "on_each_pair's_order": {"agree": 0, "disagree": 1}}, "HSE06-D3(BJ) against r²SCAN+rVV10": {"on_each_member's_sign": {"agree": 2, "disagree": 0}, "on_each_pair's_order": {"agree": 1, "disagree": 0}, "mean_difference": 0.09, "mean_absolute_difference_as_percent_of_the_mean_size": 7.6, "mean_absolute_difference_in_changes_between_members_as_percent_of_their_mean_size": 0.0}, "rev-vdW-DF2 against r²SCAN+rVV10": {"on_each_member's_sign": {"agree": 2, "disagree": 0}, "on_each_pair's_order": {"agree": 0, "disagree": 0, "too_close_to_tell": 1}, "mean_difference": -0.005, "mean_absolute_difference_as_percent_of_the_mean_size": 2.9, "mean_absolute_difference_in_changes_between_members_as_percent_of_their_mean_size": 116.7}, "CCSD(T) on a cluster against r²SCAN+rVV10": {"on_each_member's_sign": {"agree": 2, "disagree": 0}, "on_each_pair's_order": {"agree": 0, "disagree": 0, "too_close_to_tell": 1}, "mean_difference": 0.1, "mean_absolute_difference_as_percent_of_the_mean_size": 8.4, "mean_absolute_difference_in_changes_between_members_as_percent_of_their_mean_size": 133.3}, "RPBE against r²SCAN+rVV10": {"on_each_member's_sign": {"agree": 2, "disagree": 0}, "on_each_pair's_order": {"agree": 0, "disagree": 1}, "mean_difference": 0.32, "mean_absolute_difference_as_percent_of_the_mean_size": 26.9, "mean_absolute_difference_in_changes_between_members_as_percent_of_their_mean_size": 500.0}, "ωB97M-V on a cluster against r²SCAN+rVV10": {"on_each_member's_sign": {"agree": 2, "disagree": 0}, "on_each_pair's_order": {"agree": 0, "disagree": 1}, "mean_difference": 0.05, "mean_absolute_difference_as_percent_of_the_mean_size": 4.2, "mean_absolute_difference_in_changes_between_members_as_percent_of_their_mean_size": 166.7}}}, {"quantity": "the largest rise on the whole way from the reactants to the products, any desorption included, in eV", "methods_and_checks": ["Plane-wave PAW DFT on slabs in VASP 6.6.1, with no zero-point terms. A learned potential proposed the structures, r²SCAN+rVV10 converged them, and any other method is a single point on those. Where 17 saddles from the same search were set against experiments, mostly for small molecules on silicon and metals, r²SCAN+rVV10's energy from the gas was off by 0.38 eV on average (70% of their mean size), and too low in 16. Against seven measured activation energies of eliminations from silanes, halodisilanes and germanes in the gas, r²SCAN+rVV10 with zero-point terms was off by 0.18 eV on average (8%), and missed our mark on the changes between like reactions (0.28 eV off, or about 100% of their mean size). On those molecules ωB97M-V (7%) and CCSD(T) (5%) met our marks. The highest step of one atom's removal didn't predict the measured activation energies of eight whole etches of Si and SiO₂, and missed our mark. Three of those, all by halogens or their atoms, had a stage for which no path to a stable product was found, and the other five were off by 0.8 eV on average (about 80%). These checks, and any counts of repeated searches, are from calculations in our DFT code, another code. The quickest 26 of 28 steps that were searched afresh in both codes had the same sort of outcome, though in one a search found only a part of the path. Their r²SCAN+rVV10 barriers and other energies differed by a mean 0.018 eV (under 2%), and by at most 0.05 eV but for two reaction energies (0.13 and 0.28 eV), whose searches probably found different products. The other 2 weren't compared. RPBE has no dispersion term, so can put a state that dispersion binds, as it does a large adsorbed molecule, far too high. The methods' agreement is therefore also counted without it. A value “on a cluster” is a hybrid's on the slab, corrected to the named method on a cluster that is cut from it, and so isn't independent of that hybrid's."], "members": [{"member": "to *N (a back bond)", "note": "Its own record lists a doubt. It includes the relay's own desorption. In r²SCAN+rVV10 its surface after the step lies 0.35 eV above the lowest product found, so a better way to the gas may need up to that much less.", "r²SCAN+rVV10": 1.28, "CCSD(T) on a cluster": 1.28, "HSE06-D3(BJ)": 1.33, "rev-vdW-DF2": 1.39, "RPBE": 1.39, "ωB97M-V on a cluster": 1.22}, {"member": "to *NH (a back bond)", "note": "Its own record lists a doubt. The bond may stay as a dative one, so this is an addition across it. It includes the relay's own desorption.", "r²SCAN+rVV10": 1.43, "CCSD(T) on a cluster": 1.35, "HSE06-D3(BJ)": 1.46, "rev-vdW-DF2": 1.41, "RPBE": 1.63, "ωB97M-V on a cluster": 1.35}], "agreement": {"margin": 0.03, "all methods but CCSD(T) on a cluster and RPBE and ωB97M-V on a cluster": {"on_each_member's_sign": {"agree": 2, "disagree": 0}, "on_each_pair's_order": {"agree": 0, "disagree": 0, "too_close_to_tell": 1}}, "all methods": {"on_each_member's_sign": {"agree": 2, "disagree": 0}, "on_each_pair's_order": {"agree": 0, "disagree": 0, "too_close_to_tell": 1}}, "HSE06-D3(BJ) against r²SCAN+rVV10": {"on_each_member's_sign": {"agree": 2, "disagree": 0}, "on_each_pair's_order": {"agree": 1, "disagree": 0}, "mean_difference": 0.04, "mean_absolute_difference_as_percent_of_the_mean_size": 3.0, "mean_absolute_difference_in_changes_between_members_as_percent_of_their_mean_size": 13.3}, "rev-vdW-DF2 against r²SCAN+rVV10": {"on_each_member's_sign": {"agree": 2, "disagree": 0}, "on_each_pair's_order": {"agree": 0, "disagree": 0, "too_close_to_tell": 1}, "mean_difference": 0.045, "mean_absolute_difference_as_percent_of_the_mean_size": 4.8, "mean_absolute_difference_in_changes_between_members_as_percent_of_their_mean_size": 86.7}, "CCSD(T) on a cluster against r²SCAN+rVV10": {"on_each_member's_sign": {"agree": 2, "disagree": 0}, "on_each_pair's_order": {"agree": 1, "disagree": 0}, "mean_difference": -0.04, "mean_absolute_difference_as_percent_of_the_mean_size": 3.0, "mean_absolute_difference_in_changes_between_members_as_percent_of_their_mean_size": 53.3}, "RPBE against r²SCAN+rVV10": {"on_each_member's_sign": {"agree": 2, "disagree": 0}, "on_each_pair's_order": {"agree": 1, "disagree": 0}, "mean_difference": 0.155, "mean_absolute_difference_as_percent_of_the_mean_size": 11.4, "mean_absolute_difference_in_changes_between_members_as_percent_of_their_mean_size": 60.0}, "ωB97M-V on a cluster against r²SCAN+rVV10": {"on_each_member's_sign": {"agree": 2, "disagree": 0}, "on_each_pair's_order": {"agree": 1, "disagree": 0}, "mean_difference": -0.07, "mean_absolute_difference_as_percent_of_the_mean_size": 5.2, "mean_absolute_difference_in_changes_between_members_as_percent_of_their_mean_size": 13.3}}}, {"quantity": "the saddle's energy from the gas, in eV", "methods_and_checks": ["Plane-wave PAW DFT on slabs in VASP 6.6.1, with no zero-point terms. A learned potential proposed the structures, r²SCAN+rVV10 converged them, and any other method is a single point on those. Where 17 saddles from the same search were set against experiments, mostly for small molecules on silicon and metals, r²SCAN+rVV10's energy from the gas was off by 0.38 eV on average (70% of their mean size), and too low in 16. Against seven measured activation energies of eliminations from silanes, halodisilanes and germanes in the gas, r²SCAN+rVV10 with zero-point terms was off by 0.18 eV on average (8%), and missed our mark on the changes between like reactions (0.28 eV off, or about 100% of their mean size). On those molecules ωB97M-V (7%) and CCSD(T) (5%) met our marks. The highest step of one atom's removal didn't predict the measured activation energies of eight whole etches of Si and SiO₂, and missed our mark. Three of those, all by halogens or their atoms, had a stage for which no path to a stable product was found, and the other five were off by 0.8 eV on average (about 80%). These checks, and any counts of repeated searches, are from calculations in our DFT code, another code. The quickest 26 of 28 steps that were searched afresh in both codes had the same sort of outcome, though in one a search found only a part of the path. Their r²SCAN+rVV10 barriers and other energies differed by a mean 0.018 eV (under 2%), and by at most 0.05 eV but for two reaction energies (0.13 and 0.28 eV), whose searches probably found different products. The other 2 weren't compared. RPBE has no dispersion term, so can put a state that dispersion binds, as it does a large adsorbed molecule, far too high. The methods' agreement is therefore also counted without it. A value “on a cluster” is a hybrid's on the slab, corrected to the named method on a cluster that is cut from it, and so isn't independent of that hybrid's."], "members": [{"member": "to *N (a back bond)", "note": "Its own record lists a doubt.", "r²SCAN+rVV10": -0.05, "CCSD(T) on a cluster": 0.29, "HSE06-D3(BJ)": 0.18, "rev-vdW-DF2": 0.02, "RPBE": 0.84, "ωB97M-V on a cluster": 0.17}, {"member": "to *NH (a back bond)", "note": "Its own record lists a doubt. The bond may stay as a dative one, so this is an addition across it.", "r²SCAN+rVV10": -0.13, "CCSD(T) on a cluster": 0.29, "HSE06-D3(BJ)": 0.11, "rev-vdW-DF2": 0.01, "RPBE": 1.08, "ωB97M-V on a cluster": 0.19}], "agreement": {"margin": 0.03, "all methods but CCSD(T) on a cluster and RPBE and ωB97M-V on a cluster": {"on_each_member's_sign": {"agree": 0, "disagree": 2}, "on_each_pair's_order": {"agree": 0, "disagree": 0, "too_close_to_tell": 1}}, "all methods": {"on_each_member's_sign": {"agree": 0, "disagree": 2}, "on_each_pair's_order": {"agree": 0, "disagree": 1}}, "HSE06-D3(BJ) against r²SCAN+rVV10": {"on_each_member's_sign": {"agree": 0, "disagree": 2}, "on_each_pair's_order": {"agree": 1, "disagree": 0}, "mean_difference": 0.235, "mean_absolute_difference_as_percent_of_the_mean_size": 261.1, "mean_absolute_difference_in_changes_between_members_as_percent_of_their_mean_size": 12.5}, "rev-vdW-DF2 against r²SCAN+rVV10": {"on_each_member's_sign": {"agree": 0, "disagree": 0, "too_close_to_tell": 2}, "on_each_pair's_order": {"agree": 0, "disagree": 0, "too_close_to_tell": 1}, "mean_difference": 0.105, "mean_absolute_difference_as_percent_of_the_mean_size": 116.7, "mean_absolute_difference_in_changes_between_members_as_percent_of_their_mean_size": 87.5}, "CCSD(T) on a cluster against r²SCAN+rVV10": {"on_each_member's_sign": {"agree": 0, "disagree": 2}, "on_each_pair's_order": {"agree": 0, "disagree": 0, "too_close_to_tell": 1}, "mean_difference": 0.38, "mean_absolute_difference_as_percent_of_the_mean_size": 422.2, "mean_absolute_difference_in_changes_between_members_as_percent_of_their_mean_size": 100.0}, "RPBE against r²SCAN+rVV10": {"on_each_member's_sign": {"agree": 0, "disagree": 2}, "on_each_pair's_order": {"agree": 0, "disagree": 1}, "mean_difference": 1.05, "mean_absolute_difference_as_percent_of_the_mean_size": 1166.7, "mean_absolute_difference_in_changes_between_members_as_percent_of_their_mean_size": 400.0}, "ωB97M-V on a cluster against r²SCAN+rVV10": {"on_each_member's_sign": {"agree": 0, "disagree": 2}, "on_each_pair's_order": {"agree": 0, "disagree": 0, "too_close_to_tell": 1}, "mean_difference": 0.27, "mean_absolute_difference_as_percent_of_the_mean_size": 300.0, "mean_absolute_difference_in_changes_between_members_as_percent_of_their_mean_size": 125.0}}}, {"quantity": "the adsorption energy, in eV", "methods_and_checks": ["Plane-wave PAW DFT on slabs in VASP 6.6.1, with no zero-point terms. A learned potential proposed the structures, r²SCAN+rVV10 converged them, and any other method is a single point on those. Where 17 saddles from the same search were set against experiments, mostly for small molecules on silicon and metals, r²SCAN+rVV10's energy from the gas was off by 0.38 eV on average (70% of their mean size), and too low in 16. Against seven measured activation energies of eliminations from silanes, halodisilanes and germanes in the gas, r²SCAN+rVV10 with zero-point terms was off by 0.18 eV on average (8%), and missed our mark on the changes between like reactions (0.28 eV off, or about 100% of their mean size). On those molecules ωB97M-V (7%) and CCSD(T) (5%) met our marks. The highest step of one atom's removal didn't predict the measured activation energies of eight whole etches of Si and SiO₂, and missed our mark. Three of those, all by halogens or their atoms, had a stage for which no path to a stable product was found, and the other five were off by 0.8 eV on average (about 80%). These checks, and any counts of repeated searches, are from calculations in our DFT code, another code. The quickest 26 of 28 steps that were searched afresh in both codes had the same sort of outcome, though in one a search found only a part of the path. Their r²SCAN+rVV10 barriers and other energies differed by a mean 0.018 eV (under 2%), and by at most 0.05 eV but for two reaction energies (0.13 and 0.28 eV), whose searches probably found different products. The other 2 weren't compared. RPBE has no dispersion term, so can put a state that dispersion binds, as it does a large adsorbed molecule, far too high. The methods' agreement is therefore also counted without it. A value “on a cluster” is a hybrid's on the slab, corrected to the named method on a cluster that is cut from it, and so isn't independent of that hybrid's."], "members": [{"member": "to *N (a back bond)", "note": "Its own record lists a doubt.", "r²SCAN+rVV10": -1.27, "CCSD(T) on a cluster": -0.99, "HSE06-D3(BJ)": -1.13, "rev-vdW-DF2": -1.16, "RPBE": -0.55, "ωB97M-V on a cluster": -1.05}, {"member": "to *NH (a back bond)", "note": "Its own record lists a doubt. The bond may stay as a dative one, so this is an addition across it.", "r²SCAN+rVV10": -1.29, "CCSD(T) on a cluster": -1.01, "HSE06-D3(BJ)": -1.14, "rev-vdW-DF2": -1.18, "RPBE": -0.55, "ωB97M-V on a cluster": -1.07}], "agreement": {"margin": 0.03, "all methods but CCSD(T) on a cluster and RPBE and ωB97M-V on a cluster": {"on_each_member's_sign": {"agree": 2, "disagree": 0}, "on_each_pair's_order": {"agree": 0, "disagree": 0, "too_close_to_tell": 1}}, "all methods": {"on_each_member's_sign": {"agree": 2, "disagree": 0}, "on_each_pair's_order": {"agree": 0, "disagree": 0, "too_close_to_tell": 1}}, "HSE06-D3(BJ) against r²SCAN+rVV10": {"on_each_member's_sign": {"agree": 2, "disagree": 0}, "on_each_pair's_order": {"agree": 0, "disagree": 0, "too_close_to_tell": 1}, "mean_difference": 0.145, "mean_absolute_difference_as_percent_of_the_mean_size": 11.3, "mean_absolute_difference_in_changes_between_members_as_percent_of_their_mean_size": null}, "rev-vdW-DF2 against r²SCAN+rVV10": {"on_each_member's_sign": {"agree": 2, "disagree": 0}, "on_each_pair's_order": {"agree": 0, "disagree": 0, "too_close_to_tell": 1}, "mean_difference": 0.11, "mean_absolute_difference_as_percent_of_the_mean_size": 8.6, "mean_absolute_difference_in_changes_between_members_as_percent_of_their_mean_size": null}, "CCSD(T) on a cluster against r²SCAN+rVV10": {"on_each_member's_sign": {"agree": 2, "disagree": 0}, "on_each_pair's_order": {"agree": 0, "disagree": 0, "too_close_to_tell": 1}, "mean_difference": 0.28, "mean_absolute_difference_as_percent_of_the_mean_size": 21.9, "mean_absolute_difference_in_changes_between_members_as_percent_of_their_mean_size": null}, "RPBE against r²SCAN+rVV10": {"on_each_member's_sign": {"agree": 2, "disagree": 0}, "on_each_pair's_order": {"agree": 0, "disagree": 0, "too_close_to_tell": 1}, "mean_difference": 0.73, "mean_absolute_difference_as_percent_of_the_mean_size": 57.0, "mean_absolute_difference_in_changes_between_members_as_percent_of_their_mean_size": null}, "ωB97M-V on a cluster against r²SCAN+rVV10": {"on_each_member's_sign": {"agree": 2, "disagree": 0}, "on_each_pair's_order": {"agree": 0, "disagree": 0, "too_close_to_tell": 1}, "mean_difference": 0.22, "mean_absolute_difference_as_percent_of_the_mean_size": 17.2, "mean_absolute_difference_in_changes_between_members_as_percent_of_their_mean_size": null}}}, {"quantity": "the reaction energy, in eV", "methods_and_checks": ["Plane-wave PAW DFT on slabs in VASP 6.6.1, with no zero-point terms. A learned potential proposed the structures, r²SCAN+rVV10 converged them, and any other method is a single point on those. Where 17 saddles from the same search were set against experiments, mostly for small molecules on silicon and metals, r²SCAN+rVV10's energy from the gas was off by 0.38 eV on average (70% of their mean size), and too low in 16. Against seven measured activation energies of eliminations from silanes, halodisilanes and germanes in the gas, r²SCAN+rVV10 with zero-point terms was off by 0.18 eV on average (8%), and missed our mark on the changes between like reactions (0.28 eV off, or about 100% of their mean size). On those molecules ωB97M-V (7%) and CCSD(T) (5%) met our marks. The highest step of one atom's removal didn't predict the measured activation energies of eight whole etches of Si and SiO₂, and missed our mark. Three of those, all by halogens or their atoms, had a stage for which no path to a stable product was found, and the other five were off by 0.8 eV on average (about 80%). These checks, and any counts of repeated searches, are from calculations in our DFT code, another code. The quickest 26 of 28 steps that were searched afresh in both codes had the same sort of outcome, though in one a search found only a part of the path. Their r²SCAN+rVV10 barriers and other energies differed by a mean 0.018 eV (under 2%), and by at most 0.05 eV but for two reaction energies (0.13 and 0.28 eV), whose searches probably found different products. The other 2 weren't compared. RPBE has no dispersion term, so can put a state that dispersion binds, as it does a large adsorbed molecule, far too high. The methods' agreement is therefore also counted without it. A value “on a cluster” is a hybrid's on the slab, corrected to the named method on a cluster that is cut from it, and so isn't independent of that hybrid's."], "members": [{"member": "to *N (a back bond)", "note": "Its own record lists a doubt. It's to the lowest product found, which is at another bond or site than the path. The path's own is +0.01 eV in r²SCAN+rVV10. ", "r²SCAN+rVV10": -0.34, "HSE06-D3(BJ)": -0.14, "rev-vdW-DF2": -0.18, "RPBE": 0.08}, {"member": "to *NH (a back bond)", "note": "Its own record lists a doubt. The bond may stay as a dative one, so this is an addition across it.", "r²SCAN+rVV10": 0.14, "CCSD(T) on a cluster": 0.34, "HSE06-D3(BJ)": 0.32, "rev-vdW-DF2": 0.23, "RPBE": 0.78, "ωB97M-V on a cluster": 0.28}], "agreement": {"margin": 0.03, "all methods but RPBE and CCSD(T) on a cluster and ωB97M-V on a cluster": {"on_each_member's_sign": {"agree": 2, "disagree": 0}, "on_each_pair's_order": {"agree": 1, "disagree": 0}}, "all methods": {"on_each_member's_sign": {"agree": 1, "disagree": 1}, "on_each_pair's_order": {"agree": 1, "disagree": 0}}, "HSE06-D3(BJ) against r²SCAN+rVV10": {"on_each_member's_sign": {"agree": 2, "disagree": 0}, "on_each_pair's_order": {"agree": 1, "disagree": 0}, "mean_difference": 0.19, "mean_absolute_difference_as_percent_of_the_mean_size": 79.2, "mean_absolute_difference_in_changes_between_members_as_percent_of_their_mean_size": 4.2}, "rev-vdW-DF2 against r²SCAN+rVV10": {"on_each_member's_sign": {"agree": 2, "disagree": 0}, "on_each_pair's_order": {"agree": 1, "disagree": 0}, "mean_difference": 0.125, "mean_absolute_difference_as_percent_of_the_mean_size": 52.1, "mean_absolute_difference_in_changes_between_members_as_percent_of_their_mean_size": 14.6}, "RPBE against r²SCAN+rVV10": {"on_each_member's_sign": {"agree": 1, "disagree": 1}, "on_each_pair's_order": {"agree": 1, "disagree": 0}, "mean_difference": 0.53, "mean_absolute_difference_as_percent_of_the_mean_size": 220.8, "mean_absolute_difference_in_changes_between_members_as_percent_of_their_mean_size": 45.8}}}]}